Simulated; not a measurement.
{"formula": "LaSc2Cu6", "space_group": "P6/mmm", "property": "plasma frequency and Fermi velocity", "method": {"name": "r²SCAN", "program": "The DFT code and BoltzTraP2 26.3.1", "known_error": "In our tests on 28 metals, its plasma frequencies missed the measured ones by 13% in the median and were mostly too high, most of all in the magnets Fe and FeSn, at 1.7 and 2.6 times the measured."}, "notes": ["BoltzTraP2 interpolated the bands from 740 irreducible k-points. The sums over the Fermi surface are at 300 K, without spin–orbit coupling. The plasma frequency is Drude's, unscreened. All electrons are taken to have one mean free path λ, which isn't calculated. Correlations that make electrons heavier are left out."], "values": {"plasma_frequency_eV": 4.55, "rms_fermi_velocity_1e5_m_per_s": 4.36, "resistivity_times_mean_free_path_1e-16_ohm_m2": 11.1, "lowest_plasma_frequency_eV": 4.18, "highest_plasma_frequency_eV": 4.72, "resistivity_times_mean_free_path_along_best_axis_1e-16_ohm_m2": 11.0, "resistivity_times_mean_free_path_along_worst_axis_1e-16_ohm_m2": 11.5}, "structure": {"cell": {"a": 7.3, "c": 3.327}, "sites": [["La", "1a", 0, 0, 0], ["Sc", "2c", "1/3", "2/3", 0], ["Cu", "6k", 0.3409, 0, 0.5]], "relaxed_in": "r²SCAN", "starting_structure": "a calculated one from the Alexandria database"}, "ground_state": {"method": "r²SCAN", "program": "dft", "energy_above_hull_meV_per_atom": 90, "magnetic_order": "none"}, "notes_on_the_results": {"notes": ["The plasma frequency is 4.72 eV in the ab plane and 4.18 along c, with a root mean square of 4.55. On their own k-mesh, these sums have 0.71 states per eV and atom at the Fermi level.", "The resistivity times λ is 11.0 × 10⁻¹⁶ Ω m² in the ab plane and 11.5 along c, with a harmonic mean of 11.1."]}, "run_times": {"this_property": ["r²SCAN single point with band energies, 2 runs (9 atoms, 432 k-points): 28 s (bands at 64 k-points) and 39 s (bands at 132 k-points) on 4 vCPUs (Intel Xeon).", "r²SCAN single point with band energies, 5 runs (9 atoms, 432 k-points): from 20 s (bands at 320 k-points) to 28 s (bands at 315 k-points) on 16 vCPUs (Intel Xeon), summing to 1.8 min.", "BoltzTraP2, band interpolation and Boltzmann transport, 4 runs (9 atoms, 7 bands): from 5 s (64 irreducible k-points) to 10 s (740 irreducible k-points) on 4 vCPUs (Intel Xeon), summing to 26 s.", "Together these used 35 vCPU-minutes."]}}